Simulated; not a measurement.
{"formula": "Ni6SiTe2", "space_group": "I4mm", "property": "magnetic moments under pressure", "method": {"name": "r²SCAN, from cells of slightly less and more volume with the shape and atoms relaxed, at 0 K", "program": "dft", "known_error": "In our tests of r²SCAN on three strongly magnetic metals, the net moment's fall with pressure was within 12% of the measured one in two of them, but three times too small in YFe₂, and in 29 crystals whose d ln m/d ln V was 1 or more, another meta-GGA found no magnetic order in half, and typically differed by a factor of two in the rest."}, "notes": ["The values leave out spin–orbit coupling."], "caution": "The crystal's structure or ground state is in some doubt; see the notes after the results.", "structure": {"cell": {"a": 3.698, "c": 18.568}, "sites": [["Ni", "2a", 0, 0, 0], ["Ni", "2a", 0, 0, 0.3092], ["Ni", "4b", 0, 0.5, 0.0835], ["Ni", "4b", 0, 0.5, 0.4159], ["Si", "2a", 0, 0, 0.499], ["Te", "2a", 0, 0, 0.173], ["Te", "2a", 0, 0, 0.8195]], "relaxed_in": "r²SCAN", "starting_structure": "a calculated one, made by putting other elements into a structure from the Materials Project or the Crystallography Open Database and relaxing it with the learned potential PET-OMat"}, "values": {"log_moment_slope_with_log_volume": null, "hydrostatic_bulk_modulus_GPa": 121}, "ground_state": {"method": "r²SCAN", "program": "dft", "energy_above_hull_meV_per_atom": 54, "magnetic_order": "ferromagnetic", "kind_of_order_is_decided_in_this_method": false}, "notes_on_the_results": {"notes": ["With 2% less and more volume (steps of 0.02 in ln V), and the shape and atoms relaxed, in the same magnetic order, the pressure changes by +2.61 and −2.24 GPa, which is a bulk modulus of 121 GPa. Each 1% of volume changes a by 0.45% and c by 0.10%.", "The moments are too weak for a slope, at 0.037 μB per atom. From the squeezed cell to the stretched one, the integral of the spin density's size is 0.026, 0.037 and 0.046 μB per atom.", "The remaining notes are on the crystal's structure and ground state.", "The magnetic order is undecided, since the lowest states are too close to rank with confidence. DFT often gives a metal weak moments that the real one lacks, so this one's may not be real."]}, "run_times": {"this_property": ["r²SCAN relaxation in a fixed cell, 7 runs (9 atoms, 675 k-points, spin-polarised): from 16 s (2 steps) to 78 s (4 steps) on 16 vCPUs, summing to 4.3 min."]}}